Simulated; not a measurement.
{"material": "amorphous Al₅₃Y₄₇ oxide", "family": "amorphous high-κ oxides", "design": {"base": "Al", "second": "Y", "second_percent": 47, "third": null, "third_percent": 0, "fourth": null, "fourth_percent": 0, "nitrogen": 0}, "nominal_atomic_percent": {"Al": 21.2, "O": 60.0, "Y": 18.8}, "method": "One cell of this glass, which learned potentials quenched from the melt and DFT then relaxed. One cell's values scatter about the glass's. Springs kept the hot anions from pairing. So fast a quench leaves more disorder than a real glass has, and the composition may really crystallise or unmix. VASP then calculated the cells in r²SCAN+rVV10 at one k-point, without spin. A cell counts as relaxed if no force is over 0.15 eV/Å. A learned potential proposes how the ions follow a strain or a field, and directions in which it slides are pinned. That can leave one cell's modulus a fifth too high. The moduli are Voigt's averages, an upper bound. Neighbours are counted within 1.32 times the cation's usual distance to its three nearest anions, and their means are over the cations. The mean bond length averages each kind of bond's median. The formation energy is from the elements' crystals and molecules, whose runs had their own cutoff and k-meshes, with no correction. The electrons' responses are plain r²SCAN's. The spectrum is of independent electrons on a finer mesh, with the empty bands raised by HSE06's shift. Tauc's line is fitted where α is 30,000 to 200,000 per cm, and no gap is given where it ends well below the cells' lowest transitions. The index is at 633 nm, from ε∞ in a finite field, with that spectrum's dispersion.", "check_against_measurements": {"summary": "Against measurements on dense films and bulk glasses of oxides and oxynitrides, this method's mean error, and its root-mean-square error in a change, were: density 1% low and 5% (45 cases); Young's modulus 18% low and 21% (29 cases); index 1% high and 3% (34 cases); dielectric constant κ 3% low and 37% (76 cases); Tauc gap 13% low and 23% (31 cases, and 1 with no value). Over amorphous materials of all sorts, they were 1% high and 2% for 50 bond lengths, and 1% high and 13% for 53 coordination numbers. No formation energy or thermal conductivity was compared.", "properties": {"density": {"bar": "met", "least_change_taken_as_resolved": "12%"}, "Young's modulus": {"bar": "missed, with an error in a change of 21% (23% among films), against a bar of 11% and 64% for predicting no change", "least_change_taken_as_resolved": "26%"}, "refractive index": {"bar": "missed, with an error in a change of 4.1% among films, against a bar of 3.5% and 19% for predicting no change", "least_change_taken_as_resolved": "7%"}, "dielectric constant κ": {"bar": "missed, with an error in a change of 37% (45% among films), against a bar of 15% and 90% for predicting no change", "least_change_taken_as_resolved": "57%"}, "Tauc gap": {"bar": "missed, with an error in a change of 23%, against a bar of 9% and 39% for predicting no change", "least_change_taken_as_resolved": "26%"}, "mean bond length": {"bar": "missed, with an error in a change of 2.7% among films, against a bar of 2% and 22% for predicting no change", "least_change_taken_as_resolved": "4%"}, "mean coordination number": {"bar": "missed, with an error in a change of 13% (15% among films), against a bar of 10% and 69% for predicting no change", "least_change_taken_as_resolved": "17%"}}}, "atoms_in_the_cell": {"Al": 21, "O": 60, "Y": 19}, "density_g_per_cm3": 4.124, "youngs_modulus_gpa": 113.745, "mean_coordination": 5.3, "mean_bond_length_angstrom": 2.084, "formation_energy_ev_per_atom": -3.512, "bulk_modulus_gpa": 85.346, "shear_modulus_gpa": 44.506, "failures": [], "structure_from_the_learned_potential": {"cubic_cell_side_angstrom": 10.947, "positions_angstrom": {"Al": [[3.74, 5.356, 6.216], [7.872, 9.464, 10.918], [3.719, 8.976, 0.761], [10.144, 8.27, 4.025], [7.573, 7.376, 8.236], [4.772, 0.583, 8.314], [5.375, 0.472, 0.433], [6.046, 8.887, 2.562], [5.3, 3.6, 0.554], [0.665, 0.532, 4.76], [8.541, 4.549, 7.538], [1.756, 8.74, 9.931], [2.108, 10.327, 7.519], [8.38, 4.064, 10.792], [0.005, 3.662, 8.914], [8.726, 2.043, 1.41], [1.906, 4.946, 3.885], [9.857, 9.65, 9.278], [4.389, 7.073, 3.493], [9.928, 2.55, 6.448], [6.351, 3.15, 3.093]], "O": [[8.341, 8.537, 9.39], [4.386, 4.89, 10.718], [6.154, 7.064, 3.052], [6.663, 3.737, 10.329], [6.728, 7.844, 6.728], [4.844, 10.112, 1.543], [1.616, 10.428, 9.216], [6.236, 6.758, 9.256], [5.819, 1.978, 8.11], [0.22, 5.041, 3.469], [3.22, 0.765, 7.483], [7.207, 4.031, 4.371], [8.381, 2.675, 7.31], [4.71, 6.254, 5.106], [9.77, 4.331, 6.214], [3.651, 8.666, 9.975], [7.355, 1.8, 2.439], [9.31, 4.297, 9.233], [0.34, 2.534, 7.62], [2.073, 4.939, 5.681], [1.661, 6.994, 10.377], [5.5, 10.071, 7.733], [6.862, 4.818, 7.071], [1.835, 1.937, 4.752], [6.938, 0.012, 10.704], [4.086, 7.477, 1.607], [6.923, 8.47, 1.018], [5.088, 2.298, 3.995], [1.77, 10.613, 3.516], [9.366, 10.927, 8.29], [5.988, 4.416, 1.918], [9.601, 9.94, 0.129], [2.448, 3.776, 2.679], [4.298, 0.478, 9.999], [2.637, 6.578, 3.554], [4.386, 3.745, 6.448], [10.641, 7.91, 2.337], [8.778, 2.211, 10.64], [10.167, 10.035, 3.908], [0.133, 5.499, 0.823], [2.948, 8.837, 7.023], [10.072, 1.319, 2.214], [8.949, 6.987, 4.347], [3.172, 3.18, 8.85], [4.503, 8.831, 4.066], [10.122, 1.47, 5.139], [0.612, 5.272, 8.392], [0.126, 8.421, 9.098], [0.487, 7.801, 5.133], [8.338, 5.88, 0.275], [3.735, 5.93, 7.897], [1.724, 1.329, 1.216], [8.982, 6.384, 7.762], [1.923, 9.183, 0.824], [7.084, 0.651, 5.632], [9.107, 3.776, 1.55], [1.135, 10.492, 6.116], [4.78, 2.027, 1.075], [7.132, 9.714, 3.636], [0.933, 3.3, 10.344]], "Y": [[6.097, 9.704, 5.615], [0.503, 3.284, 1.625], [5.288, 4.251, 8.576], [2.324, 1.457, 10.064], [0.019, 6.063, 6.307], [1.532, 6.986, 1.636], [6.318, 2.67, 5.952], [6.995, 6.13, 5.078], [6.132, 6.398, 0.608], [4.657, 8.023, 8.199], [10.234, 6.513, 9.884], [2.317, 8.929, 4.903], [7.857, 1.247, 8.934], [0.267, 10.416, 1.802], [9.427, 5.825, 2.387], [2.459, 2.673, 6.681], [2.455, 5.108, 9.68], [3.199, 1.673, 2.995], [8.456, 0.495, 3.962]]}}, "structure_relaxed_by_dft": {"cubic_cell_side_angstrom": 10.899, "positions_angstrom": {"Al": [[3.713, 5.342, 6.198], [7.875, 9.415, 10.862], [3.722, 8.929, 0.752], [10.109, 8.255, 4.006], [7.549, 7.347, 8.195], [4.743, 0.585, 8.301], [5.366, 0.476, 0.446], [6.044, 8.845, 2.562], [5.208, 3.621, 0.601], [0.638, 0.495, 4.724], [8.508, 4.533, 7.506], [1.755, 8.685, 9.878], [2.086, 10.273, 7.484], [8.322, 4.056, 10.731], [10.884, 3.638, 8.88], [8.634, 2.007, 1.34], [1.898, 4.921, 3.876], [9.871, 9.596, 9.179], [4.401, 7.024, 3.473], [9.888, 2.533, 6.42], [6.304, 3.127, 3.094]], "O": [[8.321, 8.518, 9.32], [4.304, 4.905, 10.711], [6.176, 7.019, 3.052], [6.584, 3.828, 10.356], [6.706, 7.816, 6.695], [4.85, 10.06, 1.545], [1.59, 10.377, 9.184], [6.219, 6.728, 9.216], [5.783, 1.987, 8.103], [0.216, 5.035, 3.445], [3.212, 0.748, 7.44], [7.205, 3.993, 4.352], [8.355, 2.667, 7.301], [4.701, 6.232, 5.098], [9.733, 4.309, 6.183], [3.635, 8.586, 9.922], [7.268, 1.778, 2.39], [9.26, 4.316, 9.196], [0.34, 2.504, 7.598], [2.053, 4.918, 5.662], [1.602, 6.961, 10.357], [5.544, 10.053, 7.74], [6.827, 4.796, 7.054], [1.798, 1.923, 4.724], [6.933, 0.01, 10.669], [4.107, 7.443, 1.61], [6.933, 8.432, 1.023], [5.052, 2.267, 4.011], [1.794, 10.555, 3.491], [9.404, 10.875, 8.183], [5.891, 4.417, 1.976], [9.617, 9.877, 0.079], [2.435, 3.767, 2.655], [4.267, 0.449, 9.978], [2.644, 6.552, 3.547], [4.358, 3.734, 6.433], [10.564, 7.884, 2.313], [8.662, 2.206, 10.519], [10.163, 10.023, 3.903], [0.114, 5.453, 0.823], [2.963, 8.805, 6.985], [9.972, 1.279, 2.155], [8.933, 6.964, 4.368], [3.153, 3.163, 8.824], [4.53, 8.791, 4.037], [10.072, 1.474, 5.097], [0.598, 5.241, 8.348], [0.16, 8.346, 8.961], [0.518, 7.768, 5.076], [8.312, 5.875, 0.284], [3.709, 5.915, 7.875], [1.691, 1.318, 1.222], [8.945, 6.366, 7.705], [1.931, 9.129, 0.82], [7.087, 0.668, 5.642], [9.034, 3.737, 1.523], [1.125, 10.428, 6.084], [4.723, 2.022, 1.069], [7.146, 9.669, 3.633], [0.9, 3.275, 10.312]], "Y": [[6.096, 9.683, 5.599], [0.467, 3.27, 1.636], [5.247, 4.245, 8.568], [2.29, 1.46, 10.03], [10.884, 6.078, 6.285], [1.508, 6.934, 1.651], [6.289, 2.68, 5.947], [6.979, 6.102, 5.07], [6.11, 6.363, 0.604], [4.66, 7.987, 8.144], [10.188, 6.488, 9.851], [2.345, 8.883, 4.863], [7.809, 1.145, 8.805], [0.281, 10.365, 1.773], [9.35, 5.801, 2.384], [2.434, 2.662, 6.649], [2.418, 5.096, 9.64], [3.17, 1.648, 2.984], [8.424, 0.52, 3.927]]}}, "run_times": ["melt and quench on the learned potential PET-MAD-S 1.6 (with VASP's single points, to correct its pressure), 6 runs (100 atoms): 2,817 to 8,930 s each on 4 vCPUs (AMD EPYC, Intel Xeon).", "r²SCAN+rVV10 relaxation in VASP, 6 runs (100 atoms): 352 to 1,334 s each on 16 vCPUs (AMD EPYC, Intel Xeon).", "r²SCAN response to a field in VASP, 4 runs (100 atoms): 1,122 to 1,888 s each on 16 vCPUs (AMD EPYC, Intel Xeon).", "r²SCAN+rVV10 force constants in VASP, 4 runs (100 atoms): 449 to 742 s each on 16 vCPUs (AMD EPYC).", "r²SCAN+rVV10 elastic constants in VASP, 6 runs (100 atoms): 726 to 1,577 s each on 16 vCPUs (AMD EPYC, Intel Xeon).", "HSE06 levels in VASP, 4 runs (100 atoms): 194 to 300 s each on 16 vCPUs (AMD EPYC, Intel Xeon).", "r²SCAN optical spectrum in VASP, 4 runs (100 atoms): 427 to 1,645 s each on 16 vCPUs (AMD EPYC, Intel Xeon)."]}